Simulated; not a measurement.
{"formula": "Sm4GaSbS9", "space_group": "Aea2", "property": "relaxed structure and ground state", "method": {"name": "rev-vdW-DF2", "program": "VASP 6.6.1", "in_general": "The crystal is relaxed with density functional theory in VASP, a plane-wave PAW code, using rev-vdW-DF2, a nonlocal van der Waals functional, with spin. DFT starts from a learned potential's guess (PET-MAD or PET-OMat) where that lies near the starting structure, and from the starting structure too where the guess goes far. A few collinear magnetic orders are tried wherever a moment survives, and the relaxation keeps the starting symmetry unless such an order lowers it. All this is at 0 K, for perfectly ordered crystals, without zero-point energy, spin–orbit coupling or a Hubbard U. VASP gives the energies, forces and stresses, and our own optimiser moves the atoms and the cell, with the stress corrected for the finite cutoff.", "caveats": ["Sm's empty 4f level may really lie below the conduction band, and narrow the gap.", "Holding 4f in the core can leave false steps in formation energy against La and Lu, which keep it in the valence. We haven't measured them in rev-vdW-DF2. A frozen 4f shell overstates the lanthanides' contraction. In our r²SCAN tests against measured cells, insulators' volumes were typically 2% too large with Pr or Nd and 1 to 2% too small with Dy to Tm, against 0.5% too large with Y, La or Lu.", "Our PAW files hold the 4f electrons of Sm in the core, as those of a trivalent ion, so its 4f moments and levels are left out unless a method treats that shell by name."]}, "notes": ["Sm is calculated as trivalent, with its 4f electrons held in the core, so their moment and levels are left out."], "structure": {"cell": {"a": 13.664, "b": 13.979, "c": 14.206}, "sites": [["Sm", "8b", 0.1017, 0.1731, 0], ["Sm", "8b", 0.1032, 0.1101, 0.4477], ["Sm", "8b", 0.1817, 0.1661, 0.7174], ["Sm", "8b", 0.1842, 0.3911, 0.4899], ["Ga", "8b", 0.0921, 0.3956, 0.2271], ["Sb", "8b", 0.1132, 0.4192, 0.7595], ["S", "4a", 0, 0, 0.0063], ["S", "4a", 0, 0, 0.6341], ["S", "8b", 0.0066, 0.1962, 0.8218], ["S", "8b", 0.0671, 0.2525, 0.5761], ["S", "8b", 0.0809, 0.0941, 0.2489], ["S", "8b", 0.1007, 0.408, 0.9342], ["S", "8b", 0.191, 0.3028, 0.1319], ["S", "8b", 0.1985, 0.489, 0.3149], ["S", "8b", 0.2445, 0.2344, 0.3837], ["S", "8b", 0.2487, 0.0572, 0.0702]], "relaxed_in": "rev-vdW-DF2", "starting_structure": "a measured one from the Crystallography Open Database", "before_relaxation": {"space_group": "Aea2", "cell": {"a": 13.64, "b": 13.983, "c": 14.166}, "sites": [["Sm", "8b", 0.101, 0.1722, 0], ["Sm", "8b", 0.1038, 0.1119, 0.4441], ["Sm", "8b", 0.1811, 0.1655, 0.7157], ["Sm", "8b", 0.1855, 0.391, 0.4881], ["Ga", "8b", 0.0925, 0.395, 0.2263], ["Sb", "8b", 0.1131, 0.421, 0.7585], ["S", "4a", 0, 0, 0.0058], ["S", "4a", 0, 0, 0.6374], ["S", "8b", 0.0054, 0.195, 0.8206], ["S", "8b", 0.068, 0.2527, 0.5737], ["S", "8b", 0.0819, 0.0933, 0.2454], ["S", "8b", 0.0998, 0.4109, 0.9306], ["S", "8b", 0.1901, 0.3033, 0.1315], ["S", "8b", 0.1982, 0.4878, 0.3125], ["S", "8b", 0.2464, 0.2344, 0.3826], ["S", "8b", 0.2498, 0.0571, 0.0682]]}}, "values": {"volume_Å3_per_atom": 22.61, "density_g_per_cm3": 5.29, "formation_energy_eV_per_atom": -1.656, "band_gap_eV": 2.1, "least_direct_gap_eV": 2.15, "magnetic_order_without_4f_moments": "none"}, "measured": ["Measured at an unlisted temperature: a = 13.640 Å, b = 13.983 Å and c = 14.166 Å (Chen et al., Journal of the American Chemical Society, 2011; COD 4105840). The relaxed volume is 0.4% larger. In the measured cell, the relaxed fractional coordinates put every atom within 0.07 Å of its measured place."], "notes_on_the_results": {"notes": ["Relaxed Sm₄GaSbS₉: space group Aea2, 60 atoms in the primitive cell, 22.61 Å³ per atom, 5.29 g/cm³", "Neighbours: Sm1 has 7 S (6 at 2.75 to 2.88 and 1 at 3.42 Å) [1 more S at 3.72 Å]. Sm2 and Sm3 have 8 S (6 at 2.74 to 2.86 and 2 at 3.37 to 3.60 Å) [more S from 3.71 Å]. Sm4 has 8 S (7 at 2.73 to 3.05 and 1 at 3.74 Å). Ga has 4 S at 2.30 to 2.34 Å [GaS₄ tetrahedron, angles 105 to 112°]. Sb has 4 S (2 at 2.49, 1 at 2.66 and 1 at 2.86 Å) [SbS₄, all to one side, with angles of 79 to 159°]. S1 has 4 Sm (2 at 2.79 and 2 at 2.95 Å). S2 has 2 Ga at 2.34 Å (111° apart) and 4 Sm (2 at 3.37 and 2 at 3.60 Å). S3 has 1 Ga at 2.30 Å and 4 Sm (2 at 2.85 to 2.86 and 2 at 3.57 to 3.74 Å). S4, S9 and S10 have 4 Sm at 2.73 to 2.82 Å. S5 has 2 Sb at 2.49 and 2.66 Å and 2 Sm at 2.85 and 3.43 Å. S6 has 1 Sb at 2.49 Å and 4 Sm at 2.80 to 3.42 Å. S7 has 1 Ga at 2.31 Å and 3 Sm (1 at 2.86, 1 at 2.88 and 1 at 2.92 Å). S8 has 1 Ga at 2.32 Å, 2 Sm at 2.85 Å and 1 Sb at 2.86 Å. The shortest Sm–Sb distance is 3.71 Å, Sb–Sb 3.83 Å, Sm–Ga 3.84 Å and Ga–Ga 3.85 Å.", "Formation energy: −1.656 eV per atom, from rhombohedral Sm (space group R-3m), α-Ga (space group Cmce), rhombohedral Sb (space group R-3m) and orthorhombic S₈ (space group Fddd).", "Holding 4f in the core can leave false steps in formation energy against La and Lu, which keep it in the valence. We haven't measured them in rev-vdW-DF2. A frozen 4f shell overstates the lanthanides' contraction. In our r²SCAN tests against measured cells, insulators' volumes were typically 2% too large with Pr or Nd and 1 to 2% too small with Dy to Tm, against 0.5% too large with Y, La or Lu. Sm's empty 4f level may really lie below the conduction band, and narrow the gap.", "Magnetism: no moments survive from a start with parallel spins. Sm's 4f moment is left out, since its 4f electrons are held in the core.", "Band gap (rev-vdW-DF2): 2.10 eV, indirect, from a point near k = (0.33, 0, 0) to the zone-boundary point k = (0, 0, 1). The least direct gap is 2.15 eV, at a point near k = (0.27, 0, 0). Here k is in the reciprocal axes of the conventional cell."]}, "run_times": {"this_calculation": ["The learned potential PET-OMat, first guess at the structure, which DFT may not use (60 atoms): 10 s on 4 vCPUs (AMD EPYC).", "VASP, rev-vdW-DF2 single point, 2 runs (60 atoms): 7.7 min (4 k-points, spin-polarised, light settings) and 10 min (3×3×3 k-mesh) on 32 vCPUs (AMD EPYC).", "The learned potential PET-OMat, finite-difference Hessian to precondition DFT's relaxation (60 atoms): 18 s on 4 vCPUs (AMD EPYC).", "VASP, rev-vdW-DF2 relaxation (60 atoms, 4 k-points, 4 steps): 18 min on 32 vCPUs (AMD EPYC).", "VASP, rev-vdW-DF2 single point with band energies (60 atoms, 8 k-points, bands at 113 k-points): 2.4 h on 32 vCPUs (AMD EPYC).", "Together these used 95 vCPU-hours."]}}